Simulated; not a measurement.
{"formula": "Cu2HgSiSe3S", "space_group": "Pmn2_1", "property": "random alloy", "of": {"alloy": "Cu2HgSi(Se1-xSx)4", "x": 0.25}, "method": {"name": "r²SCAN on a special quasirandom cell of 96 atoms, at 0 K and without the entropy of mixing; the gap is HSE06's without spin–orbit coupling, self-consistent on one k-point, plus what a dense mesh adds in the end members, and with degenerate band edges averaged", "program": "The DFT code, and icet 4.0 for the arrangement", "known_error": "In our tests on 80 compounds of Cu or Ag, HSE06 missed the measured gap by 0.35 eV on average, and was usually too narrow; in 15 alloys, mostly of tetrahedral semiconductors, its bowing was 0.2 eV off on average."}, "notes": ["The distances are means over each shared site's 4 nearest atoms.", "S is spread evenly over 3 kinds of site, though real atoms may prefer one.", "The formation energy is relative to fcc Cu, solid Hg, diamond Si, trigonal Se and orthorhombic S₈."], "structure": {"cell": {"a": 7.928, "b": 6.719, "c": 6.508}, "sites": [["Cu", "4b", 0.2515, 0.1738, 0], ["Hg", "2a", 0, 0.6496, 0.0034], ["Si", "2a", 0, 0.3206, 0.4942], [{"Se": 0.75, "S": 0.25}, "2a", 0, 0.2883, 0.841], [{"Se": 0.75, "S": 0.25}, "2a", 0, 0.6475, 0.4085], [{"Se": 0.75, "S": 0.25}, "4b", 0.2256, 0.1578, 0.3642]], "relaxed_in": "r²SCAN", "starting_structure": "one between the relaxed Cu2HgSiSe4 and Cu2HgSiS4, both begun in the structure of Cu2HgSiSe4, which is a calculated one from the Materials Project"}, "values": {"band_gap_eV": 1.19, "band_gap_with_spin_orbit_eV": null, "gap_type": "direct", "valence_top_at": "Γ", "conduction_bottom_at": "Γ", "bowing_at_this_x_eV": 0.01, "end_members_gaps_in_this_structure_eV": {"Cu2HgSiSe4": 1.05, "Cu2HgSiS4": 1.64}, "mixing_energy_meV_per_atom": 4.6, "interaction_parameter_eV_per_shared_site": 0.049, "formation_energy_eV_per_atom": -0.384, "density_g_per_cm3": 5.99, "volume_Å3_per_atom": 21.67, "volume_above_vegards_law_percent": 0.0, "mean_nearest_neighbour_distances_Å": {"Cu–Se": 2.42, "Cu–S": 2.29, "Hg–Se": 2.68, "Hg–S": 2.64, "Si–Se": 2.3, "Si–S": 2.16}}, "ground_state": {"method": "r²SCAN", "program": "dft", "energy_above_hull_meV_per_atom": 14}, "notes_on_the_results": {"notes": ["The gap with spin–orbit coupling has no value, since an end member's gap in r²SCAN is too narrow for the coupling's change to be told. Taken as it stands, the coupling's change of −0.02 eV would give 1.17 eV.", "Among measured and predicted phases the hull is of Cu2HgSiSe4 (Pmn2_1), Cu5Si2S7 (C2), Hg2SiSe4 (I-4), HgSe (P3_221) and Hg, and lies 9 meV per atom below the end members in this structure, from which the mixing energy is taken.", "The structure is the supercell's average, in Cu2HgSiSe4's symmetry, and the atoms lie up to 0.22 Å from its sites. A learned potential took the relaxation's first steps, and DFT finished it.", "The Cu₅Si₂S₇ on the hull lies 8 meV per atom below a measured form, which is in space group Cc (COD 2107232).", "The HgSe on the hull lies 5 meV per atom below its usual form, which is in space group F-43m (COD 9000047)."]}, "run_times": {"this_property": ["r²SCAN single point, 6 runs (16 atoms): from 11 s (36 k-points, light settings) to 33 s (120 k-points) on 4 vCPUs (AMD EPYC), summing to 2.1 min.", "r²SCAN relaxation (16 atoms, 54 k-points, 5 steps): 11 s on 16 vCPUs (AMD EPYC).", "r²SCAN single point with band energies (16 atoms, 72 k-points, bands at 93 k-points): 20 s on 16 vCPUs (AMD EPYC).", "r²SCAN single point with band energies (16 atoms, 72 k-points, bands at 4 k-points): 22 s on 4 vCPUs (AMD EPYC).", "r²SCAN+SOC single point with band energies, 2 runs (16 atoms, 36 k-points): 23 s (with a search for the band edges over many further k-points) and 37 s (bands at 13 k-points) on 16 vCPUs (AMD EPYC).", "The learned potential PET-MAD, first guess at the structure, which DFT may not use (16 atoms): 18 s on 4 vCPUs (Intel Xeon).", "r²SCAN single point, 5 runs (16 atoms): from 32 s to 55 s (both of those: 48 k-points) on 4 vCPUs (Intel Xeon), summing to 3.4 min.", "r²SCAN relaxation, 2 runs: 11 s (16 atoms, 72 k-points, 5 steps) and 3.6 min (96 atoms, 2×2×2 k-mesh, 4 steps) on 16 vCPUs (Intel Xeon).", "r²SCAN single point with band energies, 2 runs: 18 s (16 atoms, 72 k-points, bands at 95 k-points) and 32 s (96 atoms, 1 k-point, bands at 2 k-points) on 16 vCPUs (Intel Xeon).", "r²SCAN single point with band energies, 3 runs (16 atoms): from 13 s (6 k-points, bands at 3 k-points) to 27 s (72 k-points, bands at 4 k-points) on 4 vCPUs (Intel Xeon), summing to 60 s.", "The learned potential PET-MAD, relaxations of the shaken end members, with the choice of their supercell (96 atoms): 67 s on 4 vCPUs (AMD EPYC).", "HSE06 single point with band energies, 4 runs (16 atoms, bands at 3 k-points): from 28 s (6 k-points) to 1.8 min (54 k-points) on 16 vCPUs (Intel Xeon), summing to 4.3 min.", "icet and the learned potential PET-MAD, search for a special quasirandom structure, and its relaxation to start DFT from (96 atoms): 49 s on 4 vCPUs (AMD EPYC).", "r²SCAN+SOC single point with band energies, 2 runs (16 atoms, 6 k-points, bands at 3 k-points): 42 to 64 s each on 4 vCPUs (Intel Xeon).", "HSE06 single point with unfolded bands (96 atoms, 1 k-point, bands at 2 k-points): 22 min on 32 vCPUs (AMD EPYC).", "Together these used 15 vCPU-hours.", "Of these, the runs added for a random alloy's supercell (methods run: r²SCAN, a learned potential, HSE06, r²SCAN+SOC) used 15 vCPU-hours.", "A calculation may also rest on runs that weren't added for it.", "Its runs, timed or not, include those on its pure end members."]}}